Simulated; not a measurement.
{"formula": "Nd5Sb3", "space_group": "P6_3/mcm", "property": "orbital make-up of the electronic states", "method": {"name": "r²SCAN+rVV10, with Löwdin's projections of the states", "program": "our DFT code", "known_error": "In our tests on 61 crystals, our DFT code and VASP agreed within 0.05 eV on a centre and 1 point on a share nine times in ten, but another choice of orbitals often changes a share by 10 to 60% of itself, and typically moves a centre by 0.1 eV, or by 0.3 for an early metal's d and 0.7 for a metal's p."}, "notes": ["Our DFT code projects the states on free atoms' orbitals, made orthogonal by Löwdin's method, and our own script averages over energy, so counts and shares are approximate.", "A shell's centre is the mean energy of the middle 80% of its filled states, over all its element's atoms, and its marks are the means around their 10% and 90% points. Its count includes its share of the bonds, so a formally empty shell has one too.", "Energies are from the Fermi level, and states are counted down to −17 eV. A shell may have gaps between its marks, so its centre is a mean and needn't be a level. Weight in a distant band can pull a mark far out, and the centre too.", "Densities of states are of both spins, and are converged to about 5%, except beside narrow peaks and in dips. Those at the Fermi level are averaged over about 0.1 eV, so beside a steep edge they take in its tail.", "The rest of the states lies in shells that aren't named, such as most elements' outer s, or in no orbital, as between the atoms. Most metals' empty p shells aren't projected on, so their neighbours' counts and shares take in part of that weight.", "The d shell of Nd is wide enough to take in part of the neighbours' states, so its weight in the filled states and at the Fermi level can be too high.", "These states are calculated without spin–orbit coupling, which would split Sb 5p.", "The remaining notes are on the crystal's structure and ground state.", "Nd is calculated as trivalent, with its 4f electrons held in the core, so their moment and levels are left out. Its PAW file is pslibrary's, regenerated with an added f projector that was set by agreement with VASP.", "The ground state's values with spin–orbit coupling are our DFT code's without it, plus the changes that VASP finds in r²SCAN, since our DFT code can't add it with our PAW files that hold 4f electrons in the core."], "caution": "The crystal's structure or ground state is in some doubt; see the notes after the results.", "values": {"filled_shells": {"Nd 5d": {"electrons_per_atom": 2.3, "centre_eV": -1.68, "lower_mark_eV": null, "upper_mark_eV": -0.2}, "Sb 5s": {"electrons_per_atom": 1.5, "centre_eV": -9.48, "lower_mark_eV": -9.9, "upper_mark_eV": -8.6}, "Sb 5p": {"electrons_per_atom": 3.7, "centre_eV": -2.74, "lower_mark_eV": -3.9, "upper_mark_eV": -1.7}}, "states_at_the_fermi_level_per_eV_per_atom": 0.84, "mean_states_per_eV_per_atom_in_ranges_from_the_fermi_level": {"−1.5 to 0 eV": 0.51, "−0.3 to 0 eV": 1.01, "0 to 0.3 eV": 0.61, "0 to 1.5 eV": 0.76}, "shares_at_the_fermi_level_percent": {"Nd 5d": 90, "Sb 5p": 4, "the rest": 6}, "states_at_the_fermi_level_per_eV_per_atom_of_its_element": {"Nd 5d": 1.2, "Sb 5s": 0.006, "Sb 5p": 0.092}}, "structure": {"cell": {"a": 9.304, "c": 6.471}, "sites": [["Nd", "4d", "1/3", "2/3", 0], ["Nd", "6g", 0.2509, 0, 0.25], ["Sb", "6g", 0.6151, 0, 0.25]], "relaxed_in": "r²SCAN+rVV10", "starting_structure": "a calculated one from the Materials Project"}, "ground_state": {"method": "r²SCAN+rVV10", "program": "our DFT code", "energy_above_hull_meV_per_atom": 0, "magnetic_order_without_4f_moments": "none"}, "notes_on_the_results": {"notes": ["Part of Nd 5d lies far down, among the s bands, which pull its lower mark down to −5.7 eV, so that isn't given as a value.", "Within 1.5 eV of the Fermi level the density of states, per eV and atom and averaged over about 0.1 eV, is highest (1.33) at +1.05 eV. It stays above half of that from +0.83 to +1.48 eV. Within 1.5 eV of the Fermi level it is lowest (0.019) at −1.05 eV.", "The remaining notes are on the crystal's structure and ground state.", "Learned potentials relaxed some other structures of this formula and put them higher, and DFT didn't calculate them, so one may still be lower."]}, "run_times": {"this_property": ["Our DFT code, r²SCAN+rVV10 single point with density of states (16 atoms, 150 k-points, 640-point k-mesh for the density of states): 36 s on 16 vCPUs (AMD EPYC)."]}}